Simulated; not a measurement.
{"formula": "Ba2NdCu3O6", "space_group": "P4/mmm", "property": "phonon-limited electrical resistivity", "method": {"name": "An attempt at harmonic phonons and their coupling to the electrons by linear response in r²SCAN, without spin–orbit coupling, and then at the Boltzmann equation, whose result our own script scales to the converged plasma energy", "program": "our DFT code", "known_error": "In our tests it gave 0.35 to 1.6 times the measured resistivities of 37 compounds, and typically 0.85 times, but no crystal in those tests has 4f moments."}, "notes": ["The 4f moments of Nd, which would scatter the carriers too, are left out.", "The remaining notes are on the crystal's structure and ground state.", "Nd is calculated as trivalent, with its 4f electrons held in the core, so their moment and levels are left out. Its PAW file is pslibrary's, regenerated with an added f projector that was set by agreement with VASP.", "Without a U, r²SCAN can turn an insulating oxide or halide with moments into a metal.", "r²SCAN can give a metal moments that are too large, or that the real one lacks, and can choose the wrong order."], "caution": "Some of these results are doubtful; see the notes after them.", "values": {"resistivity_300K_microohm_cm": null}, "structure": {"cell": {"a": 3.889, "c": 11.931}, "sites": [["Ba", "2g", 0, 0, 0.3091], ["Nd", "1a", 0, 0, 0], ["Cu", "1d", 0.5, 0.5, 0.5], ["Cu", "2h", 0.5, 0.5, 0.1441], ["O", "2h", 0.5, 0.5, 0.3495], ["O", "4i", 0, 0.5, 0.1288]], "relaxed_in": "r²SCAN", "starting_structure": "a calculated one from the Materials Project"}, "ground_state": {"method": "r²SCAN", "program": "our DFT code", "energy_above_hull_meV_per_atom": 0, "magnetic_order_without_4f_moments": "antiferromagnetic"}, "notes_on_the_results": {"notes": ["No value is given. The ground state has moments, which a run in PBEsol didn't keep, and this calculation is of the crystal without them.", "The run's numbers follow all the same. They may be far off.", "Our DFT code relaxed the crystal again in r²SCAN, where its volume is 0.2% larger. Linear response gave its harmonic phonons and their coupling to the electrons, on a mesh that stands for a supercell 12 Å wide. The electrons' smearing of 0.4 eV, with which the phonons were calculated, can hide a weak charge-density wave. For the sums over the Fermi surface, the phonons and their coupling were interpolated onto a much denser mesh.", "By the Boltzmann equation, phonons give a perfect crystal 19.0 μΩ cm at 300 K, as the inverse of its mean conductivity. It is 12.7 in the plane of a and b, and 4781 along c.", "Carriers, in r²SCAN: a plasma energy of 2.89 eV, 0.13 states per eV per atom at the Fermi level, and a root mean square speed of 0.60 × 10⁶ m/s. The plasma energy is a root mean square over directions. It is 3.54 in the plane of a and b, and 0.161 along c.", "Scattering: λ = 0.14, and λ_tr = 0.18 with each collision counted by how much it turns the current. Half of λ_tr comes from phonons under 50.4 meV. The lifetime, by Drude's formula, is 30.7 fs.", "In μΩ cm, the resistivity is 1207 λ_tr over the square of the plasma energy in eV, times 0.78 for how fully 300 K excites the phonons, and times 0.94 for the rest: the current favours the states that scatter least, and the bands change within kT of the Fermi level. With only the temperature and the phonons' excitation changed, as in Ziman's formula, it rises by 0.482% per K at 300 K, and falls to 1.14 μΩ cm at 77 K, where that formula errs high. Half of the resistivity at 77 K comes from phonons under 16.6 meV.", "The mean free path, weighted by the current, is 19.5 nm. A square wire 8 nm wide along a, the best of three directions at right angles, would have 22.4 μΩ cm, if its walls scatter every electron diffusely. Wires in other directions may differ: in our two tests on cubic metals, they gave up to 7% more in NiAl, and about twice as much in ReO₃.", "By Drude's formula, the resistivity is scaled from the plasma energy on the Fermi surface's mesh to the converged one. The mean free path isn't scaled, and its change with the mesh isn't given. With an eighth of the points on the mesh for the Fermi surface, the resistivity comes out 2% higher, and changes by up to 2% along single directions, and the wire's differs by 2%. The full mesh's density of states is within 3% of the converged one. The phonons' own mesh wasn't refined. The phonons were calculated directly at none of the wavevectors that would double the primitive cell, so an instability there could be missed."]}, "run_times": {"this_property": ["Our DFT code, r²SCAN single point, 2 runs (12 atoms): 8 s (50 k-points) and 19 s (486 k-points) on 4 vCPUs (AMD EPYC).", "Our DFT code, r²SCAN relaxation (12 atoms, 196 k-points, 6 steps): 11 s on 16 vCPUs (AMD EPYC).", "Our DFT code, r²SCAN DFPT electron–phonon coupling with its ground state, Boltzmann resistivity and Eliashberg equations (12 atoms, 243 k-points, 9-point q-mesh, 4,608-point fine k- and q-mesh): 6.6 min on 60 vCPUs (AMD EPYC).", "Together these used 6.6 vCPU-hours."]}}